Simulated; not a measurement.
{"formula": "Tb6OsI10", "space_group": "P-1", "property": "refractive index and optical absorption", "method": {"name": "r²SCAN+rVV10 by independent particles, moved to HSE06's gap, without excitons, local fields, phonons or spin–orbit coupling", "program": "our DFT code"}, "notes": ["Coordinates of k are in the reciprocal axes of the conventional cell.", "The remaining notes are on the crystal's structure and ground state.", "Tb is calculated as trivalent, with its 4f electrons held in the core, so their moment and levels are left out. Its PAW file is pslibrary's, regenerated with an added f projector that was set by agreement with VASP.", "r²SCAN+rVV10 can choose the wrong magnetic order, or give one to a crystal that really has none."], "caution": "Some of these results are doubtful; see the notes after them.", "values": {"refractive_index_at_589_nm": null, "onset_of_direct_absorption_at_1_per_μm_eV": null}, "structure": {"cell": {"a": 7.635, "b": 9.559, "c": 9.576, "alpha": 107.63, "beta": 97.19, "gamma": 105.31}, "sites": [["Tb", "2i", 0.0292, 0.7147, 0.9153], ["Tb", "2i", 0.1136, 0.039, 0.7586], ["Tb", "2i", 0.3625, 0.1312, 0.1721], ["Os", "1a", 0, 0, 0], ["I", "2i", 0.0885, 0.3709, 0.8149], ["I", "2i", 0.2028, 0.7302, 0.6403], ["I", "2i", 0.2695, 0.09, 0.4654], ["I", "2i", 0.3633, 0.4623, 0.2771], ["I", "2i", 0.4525, 0.8112, 0.094]], "relaxed_in": "r²SCAN+rVV10", "starting_structure": "a calculated one from the Materials Project"}, "ground_state": {"method": "r²SCAN+rVV10", "program": "our DFT code", "energy_above_hull_meV_per_atom": 0, "magnetic_order_without_4f_moments": "ferromagnetic", "kind_of_order_is_decided_in_this_method": false}, "notes_on_the_results": {"notes": ["The unshifted direct gap is under 0.15 eV. The dipoles grow as one over that gap, and a shift doesn't shrink them, so the absorption near the edge can be far too high. So none of the figures in these notes is given as a value.", "Optical spectrum by independent particles, in our DFT code with r²SCAN+rVV10, without excitons, local fields, phonons or spin–orbit coupling. Every transition is moved up by 0.32 eV, which makes the least direct gap 0.46 eV, as in HSE06. The band gap in HSE06 is 0.40 eV, and without phonons nothing is absorbed between the two.", "The transition across r²SCAN+rVV10's least direct gap, at the zone-boundary point k = (0, 0.5, 0), is forbidden or nearly so: its Kane energy 2|p|²/m is under 0.01 eV. The first one at that point whose mean Kane energy is 1 eV or more lies 2.28 eV higher.", "Averaged over polarisations, absorption reaches 1 per μm (10⁴ cm⁻¹) at 0.48 eV, which is 0.08 eV above the band gap of 0.40 eV, and 10 per μm at 2.69 eV. At 589 nm (2.10 eV) it is 5.4 per μm.", "Some polarisation reaches 1 per μm at 0.46 eV, and at 0.65 eV all of them do, a spread of 0.19 eV. The first polarisation lies at 8° from c and the last at 50° from b, 80° apart.", "Up to 7 eV, the mean ε₂ has peaks of 4.1 at 0.6 eV, 3.8 at 3.0 eV and 7.3 at 4.7 eV.", "With the ions held, the mean permittivity is 7.73 in the static limit, for a long-wave index of 2.78 and a birefringence of 0.588. At 589 nm the mean refractive index is 2.72 (2.58 at 21° from a, 2.77 at 23° from b and 2.82 at 48° from c), with a birefringence of 0.235. That photon's energy lies above the direct gap, so the index there is the real part of a complex one, and can change fast with the wavelength. The mean index rises by 0.0495 from 656 to 486 nm, for an Abbe number of 34.8, which doesn't count, since the crystal absorbs at or near those wavelengths.", "Sunlight (AM1.5G) offers 67.0 mA/cm² above the band gap of 0.40 eV, of which a film 500 nm thick on a mirror, with no reflection at its front, absorbs 47.7 by direct transitions. With only the radiative loss of a perfect absorber with that gap, the film's efficiency would be 6.5%.", "The shift exceeds the gap that it corrects, so the strength of the absorption near the edge is uncertain. In a magnet one shift for all transitions is crude, and those within an ion's own shell, which colour many such crystals, are missing. If p, d or f levels of Os and I form a band edge, spin–orbit coupling mixes them, which can brighten a weak or forbidden transition, though not one that parity forbids, and can shrink the spread between polarisations. The 4f electrons of Tb are held in the core, so every transition from or to them is missing.", "The remaining notes are on the crystal's structure and ground state.", "The magnetic order is undecided, since no order with opposed spins was tried.", "A further run in VASP shows that spin–orbit coupling may open, close or invert a gap in the ground state.", "In r²SCAN+rVV10, a gap as narrow as this crystal's is often half the real one, or less."], "on_the_method": {"known_error": "Our tests don't cover a spectrum that fails its checks."}}, "run_times": {"this_property": ["Our DFT code, HSE06 single point with band energies, 2 runs (17 atoms, 12 k-points, spin-polarised): 9.4 min (bands at 7 k-points) and 18 min (bands at 11 k-points) on 32 vCPUs (AMD EPYC).", "Our DFT code, PBEsol+U single point (17 atoms, 8 k-points, spin-polarised): 48 s on 4 vCPUs (AMD EPYC).", "Our DFT code, HSE06 single point (17 atoms, 12 k-points, spin-polarised): 4.8 min on 32 vCPUs (AMD EPYC).", "Our DFT code, r²SCAN+rVV10 single point with independent-particle optics, 2 runs (17 atoms, 175 k-points, spin-polarised): 5.8 min (1 k-point for the optics, 59 empty bands) and 57 min (141 empty bands) on 16 vCPUs (AMD EPYC).", "Together these used 34 vCPU-hours."]}}